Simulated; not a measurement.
{"formula": "Na2ThBr6", "space_group": "Pnnm", "property": "refractive index and optical absorption", "method": {"name": "r²SCAN+rVV10 by independent particles, moved to HSE06's gap, without excitons, local fields, phonons or spin–orbit coupling", "program": "dft", "known_error": "In our tests on 54 crystals with direct gaps over 1.2 eV, it missed the refractive index measured below the gap by 3% on average, while Abbe numbers were about a quarter too high, and absorption near the edge was often only half the measured."}, "notes": ["The onsets rest on HSE06's gap, which is too narrow in such halides, and leave out excitons, which lower a real edge and so take back part of that error. In our tests on five, that gap lay from 1.5 eV under the measured edge of absorption to 0.3 above it.", "Coordinates of k are in the reciprocal axes of the conventional cell.", "The remaining notes are on the crystal's structure and ground state.", "The gap of a halide in r²SCAN+rVV10 is typically 25 to 35% too narrow, by our tests.", "With spin–orbit coupling a gap in r²SCAN+rVV10 is usually too narrow, so it needn't be nearer the real one than the gap without."], "caution": "Some of these results are doubtful; see the notes after them.", "values": {"refractive_index_at_long_wavelengths": 1.78, "electronic_permittivity": 3.15, "refractive_index_at_589_nm": 1.81, "refractive_index_at_589_nm_by_polarisation": {"along a": 1.8, "along b": 1.82, "along c": 1.81}, "birefringence_at_long_wavelengths": 0.021, "birefringence_at_589_nm": 0.022, "abbe_number": 32, "onset_of_direct_absorption_at_1_per_μm_eV": 5.58, "onset_above_band_gap_eV": 0.22, "onset_of_direct_absorption_at_10_per_μm_eV": 5.68, "direct_absorption_at_589_nm_per_μm": 0, "efficiency_of_an_ideal_solar_cell_0.5_μm_thick_by_direct_absorption_percent": 0.0}, "structure": {"cell": {"a": 6.503, "b": 7.337, "c": 12.426}, "sites": [["Na", "4e", 0, 0, 0.1732], ["Th", "2c", 0, 0.5, 0], ["Br", "4g", 0.2453, 0.1791, 0], ["Br", "8h", 0.2476, 0.6686, 0.1607]], "relaxed_in": "r²SCAN+rVV10", "starting_structure": "a calculated one from the Alexandria database"}, "ground_state": {"method": "r²SCAN+rVV10", "program": "dft", "energy_above_hull_meV_per_atom": 22, "magnetic_order": "none"}, "notes_on_the_results": {"notes": ["Every transition is moved up by 1.06 eV, which makes the least direct gap 5.45 eV, as in HSE06. The band gap in HSE06 is 5.36 eV, and without phonons nothing is absorbed between the two.", "The transition across r²SCAN+rVV10's least direct gap, at a point near k = (0.2, 0, 0), is forbidden or nearly so: its Kane energy 2|p|²/m is under 0.01 eV. The first transition at that point whose mean Kane energy is 1 eV or more lies 0.92 eV higher.", "The polarisations' onsets lie close together: their spread, from where one reaches 1 per μm to where all do, is 0.05 eV.", "Up to 12 eV, the mean ε₂, smoothed by 0.1 eV, has peaks of 4.8 at 6.7 eV, 2.9 at 8.1 eV and 5.2 at 9.2 eV.", "Spin–orbit coupling, which is left out, narrows the least direct gap by 0.11 eV, and may move the onsets by as much."]}, "run_times": {"this_property": ["HSE06 single point with band energies (18 atoms, 12 k-points, bands at 7 k-points): 21 s on 16 vCPUs (Intel Xeon 6975P-C).", "r²SCAN+rVV10 single point with independent-particle optics (18 atoms, 36 k-points, 18-point k-mesh for the optics, 198 bands, k·p interpolation between the k-points): 90 s on 4 vCPUs (AMD EPYC).", "r²SCAN+rVV10 single point with independent-particle optics (18 atoms, 36 k-points, 1 k-point for the optics, 73 empty bands): 57 s on 4 vCPUs (Intel Xeon).", "Together these used 15 vCPU-minutes."]}}